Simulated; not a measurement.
{"formula": "BaAgZnF6", "space_group": "C2", "property": "a calculation that gave no result", "of": {"calculation": "magnetocrystalline anisotropy", "settings": {"functional": "r2SCAN", "self-consistent": false}}, "method": {"name": "magnetocrystalline anisotropy, for the crystal as relaxed in r²SCAN", "program": "dft"}, "notes": ["The remaining notes are on the crystal's structure and ground state.", "r²SCAN can choose the wrong magnetic order, or give one to a crystal that really has none."], "caution": "The crystal's structure or ground state is in some doubt; see the notes after the results.", "structure": {"cell": {"a": 5.8, "b": 9.417, "c": 5.54, "beta": 92.41}, "sites": [["Ag", "2a", 0, 0, 0], ["Ba", "2b", 0, 0.3284, 0.5], ["Zn", "2a", 0, 0.6594, 0], ["F", "4c", 0.134, 0.827, 0.203], ["F", "4c", 0.1505, 0.5286, 0.2335], ["F", "4c", 0.197, 0.1571, 0.1901]], "relaxed_in": "r²SCAN", "starting_structure": "a calculated one from the Alexandria database"}, "ground_state": {"method": "r²SCAN", "program": "dft", "energy_above_hull_meV_per_atom": 60, "magnetic_order": "ferromagnetic", "kind_of_order_is_decided_in_this_method": false}, "notes_on_the_results": {"notes": ["The anisotropy is not settled, since second variation couldn't be solved, and self-consistent runs alone aren't made for an order of so low a symmetry. The finest k-mesh has 63 points, with a smearing of 0.05 eV.", "The remaining notes are on the crystal's structure and ground state.", "The magnetic order is undecided, since the lowest states are too close to rank with confidence.", "The gap depends on the order: in r²SCAN and on the same k-points, another state, with opposed spins and no net moment, has a gap that is 0.05 eV wider.", "Without a U, the gap in r²SCAN of a compound with moments on an open d shell can be several times too narrow."]}, "run_times": {"this_calculation": ["r²SCAN single point with force-theorem magnetic anisotropy, stopped by an error (9 atoms, 63 k-points, spin-polarised): 20 s on 16 vCPUs (AMD EPYC).", "r²SCAN single point (9 atoms, 63 k-points, spin-polarised): 25 s on 4 vCPUs (AMD EPYC).", "pymatgen, Ewald sums of magnetic dipoles: 1 s on 4 vCPUs (Intel Xeon).", "Together these used 7.1 vCPU-minutes."]}}